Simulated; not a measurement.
{"material": "amorphous Bi₆₃Al₂₄Zn₁₃ oxide", "nominal_atomic_percent": {"Al": 9.86, "Bi": 25.87, "O": 58.93, "Zn": 5.34}, "how_its_cells_were_made": "The learned potential PET-MAD-S 1.6 cooled 6 melts of about 101 atoms (starting temperature 3800 to 4200 K) at 83 to 93 K/ps, with its pressure corrected to DFT's, to 45% of their starting temperature, and then to 300 K in a few ps. VASP, in r²SCAN+rVV10 without spin, then relaxed each glass's atoms and volume at 0 K. Springs kept the hot anions from pairing. So fast a quench leaves more disorder than a real glass has, and the composition may really crystallise or unmix.", "cell": "Number 3 of 6. One cell's values scatter about the glass's.", "atoms_in_the_cell": {"Al": 10, "Bi": 26, "O": 59, "Zn": 5}, "structure": {"method": "A learned potential's quench, last relaxed in r²SCAN+rVV10 by our DFT code.", "cubic_cell_side_angstrom": 11.651, "positions_angstrom": {"Al": [[10.48, 3.5, 4.96], [3.63, 10.58, 0.58], [11.16, 0.16, 9.91], [4.28, 3.35, 4.3], [8.51, 5.91, 4.38], [6.37, 3.36, 11.17], [8.85, 7.84, 2.11], [7.01, 5.66, 1.5], [0.76, 8.66, 5.11], [3.83, 2.06, 1.08]], "Bi": [[1.24, 11.43, 6.73], [7.75, 9.22, 4.95], [2.42, 5.51, 6.84], [8.84, 1.05, 11.63], [5.89, 0.17, 6.15], [3.6, 4.06, 9.83], [8.97, 8.89, 10.32], [3.5, 0.39, 3.6], [3.44, 5.35, 1.42], [9.71, 6.26, 7.85], [6.12, 7.7, 7.82], [0.34, 2.6, 0.76], [3.49, 2.21, 7.26], [11.46, 3.32, 8.45], [9.64, 4.96, 11.37], [6.11, 11.63, 9.71], [6.62, 3.95, 7.55], [5.34, 7.78, 11.18], [7.04, 10.73, 2.15], [3.52, 8.64, 2.94], [1.46, 6.94, 10.28], [7.72, 2.33, 3.87], [9.09, 0.89, 7.34], [0.18, 6.22, 3.31], [5.48, 6.19, 4.5], [10.81, 10.47, 2.42]], "O": [[4.36, 0.39, 1.24], [9.76, 2.27, 3.93], [11.43, 2.72, 6.25], [4.9, 9.35, 0.78], [10.54, 10.2, 9.63], [3.88, 1.94, 9.4], [7.3, 5.33, 3.2], [4.9, 1.67, 4.68], [2.74, 6.13, 8.88], [6.14, 10.56, 4.08], [11.55, 0.71, 11.53], [8.04, 8.34, 8.44], [1.89, 3.4, 8.3], [8.08, 6.9, 0.86], [4.22, 4.81, 3.29], [3.1, 10.5, 7.23], [1.63, 8.7, 9.25], [2.47, 10.04, 1.81], [11.41, 9.03, 3.74], [1.71, 0.84, 4.65], [5.63, 4.25, 5.29], [0.92, 0.47, 8.9], [2.43, 9.21, 4.76], [2.41, 6.92, 2.52], [2.91, 3.53, 5.42], [10.62, 7.52, 9.29], [4.92, 3.27, 0.5], [5.06, 9.0, 9.2], [4.15, 4.23, 7.7], [0.26, 9.48, 6.6], [5.35, 6.28, 1.31], [9.7, 1.11, 9.56], [7.44, 8.43, 3.02], [7.74, 0.76, 5.44], [9.64, 6.79, 3.33], [9.36, 4.76, 5.32], [9.91, 8.96, 1.26], [0.66, 6.91, 5.2], [0.22, 4.06, 10.87], [7.32, 11.5, 7.97], [9.72, 2.93, 0.33], [8.91, 10.67, 3.3], [5.72, 2.05, 7.35], [9.02, 4.95, 9.38], [7.04, 1.78, 10.71], [3.36, 7.13, 11.39], [3.37, 2.39, 2.79], [3.21, 10.88, 10.6], [5.81, 9.12, 6.31], [5.84, 4.17, 9.71], [7.57, 10.62, 10.8], [4.02, 6.97, 6.27], [2.38, 2.14, 0.08], [0.19, 4.16, 3.97], [11.6, 5.33, 7.89], [7.48, 4.38, 0.4], [7.44, 1.22, 2.11], [8.47, 2.81, 7.42], [7.53, 6.93, 5.46]], "Zn": [[11.57, 9.01, 8.44], [2.39, 0.92, 10.17], [1.28, 2.72, 4.84], [3.76, 8.93, 6.2], [3.23, 9.72, 9.06]]}}, "density": {"method": "The volume that VASP's r²SCAN+rVV10 gave after the learned potential's quench.", "known_error": "It was 4% from the measured density (root mean square) in 45 oxide glasses and dense films.", "g_per_cm3": 7.32}, "thermal_conductivity": {"method": "Calculated by the harmonic theory of Allen and Feldman, in r²SCAN+rVV10 without spin, by our plane-wave PAW DFT code. That relaxed the cell's atoms again at its volume, to 0.003 eV/Å, and found its force constants by perturbation theory, at 500 eV and Γ. They were interpolated to 4×4×4 wavevectors, with the long-ranged forces of the Born charges. A mode's diffusivity sums its couplings to the others by the heat flux, and we gave that sum's delta function a Gaussian's standard deviation of 0.92 meV, which is four spacings of the lower half of the modes. The modes have Bose–Einstein statistics, and the structure is frozen at every temperature. Anharmonicity, the long free paths of sound waves, any electrons' heat and a film's interfaces are left out.", "known_error": "It usually reads low, and it failed its check on films. For about 55 bulk oxide glasses at room temperature, it gave a median 0.8 of the measured value, and 0.65 to 1.1 for eight in ten. About a quarter of those were measured as diffusivities, which we multiplied by our own heat capacities. For 19 oxide and nitride films the median was 0.8 too, but that range was 0.5 to 1.6, and it predicted the changes between one laboratory's films no better than assuming none. In–Zn and In–Ga–Zn oxides read 0.45 to 0.75, and no oxide of Hf or Zr could be checked. Other temperatures are nearly unchecked, and the cold values can be much lower still, as Si₃N₄'s was at 100 K.", "at_300_k_w_per_m_k": 0.46, "along_x_y_and_z_at_300_k_w_per_m_k": [0.457, 0.454, 0.47], "by_temperature_w_per_m_k": {"100 K": 0.257, "150 K": 0.336, "200 K": 0.393, "250 K": 0.433, "300 K": 0.46, "400 K": 0.494, "500 K": 0.513, "600 K": 0.524}}, "dielectric_response": {"method": "Perturbation theory in r²SCAN+rVV10 by our DFT code, on a shifted 2×2×2 mesh, with the ions' part from the harmonic modes at Γ. One soft mode can dominate that part in a cell.", "known_error": "These weren't themselves checked against measurements. In 356 oxide cells both constants were a median 2% above those of a method in VASP, whose static constant erred by about 25% against measured oxides. That one was 1.6 to 1.8 times too high for five of nine films with much La or Zr, and only 0.4 to 0.6 of the four highest measured constants, those of Nb₂O₅, SrTa₂O₆, LaLuO₃ and a bismuth borate.", "electronic_dielectric_constant": 4.59, "static_dielectric_constant": 17.8, "mean_born_charges_e": {"Al": 2.82, "Bi": 3.73, "O": -2.3, "Zn": 2.17}}, "run_times": ["r²SCAN+rVV10 relaxation, perturbation theory with a field and Allen–Feldman sums in our DFT code (100 atoms): 676 s on 16 vCPUs (AMD EPYC)."]}